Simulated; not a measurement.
{"formula": "Bi12TiO20", "space_group": "I23", "property": "dielectric response", "method": {"name": "r²SCAN perturbation theory, at 0 K", "program": "dft", "known_error": "In our tests of r²SCAN on salts of Pb or Bi, without spin–orbit coupling, the static permittivity was typically 17% from the measured one and up to 68% (12 crystals), and no electronic permittivity under 10 was compared with a measurement."}, "notes": ["The indices and the reflectance, at normal incidence, hold well below the gap and above the vibrations, and the polarisability is by Clausius and Mossotti's relation.", "Tensors have x along a and y in the plane of a and b, and a Born tensor is that of the atom at its site's listed position, with a row for each direction of the field. An element's sites are numbered in the structure's order.", "The listed frequencies are harmonic, at Γ and transverse, with each degenerate set given once. Stability away from Γ wasn't calculated.", "The static permittivity is for a cell that keeps its shape, so it leaves out any part from a piezoelectric strain.", "The remaining notes are on the crystal's structure and ground state.", "With spin–orbit coupling a gap in r²SCAN is usually too narrow, so it needn't be nearer the real one than the gap without."], "caution": "The crystal's structure or ground state is in some doubt; see the notes after the results.", "structure": {"cell": {"a": 10.217}, "sites": [["Bi", "24f", 0.0159, 0.1769, 0.3189], ["Ti", "2a", 0, 0, 0], ["O", "8c", 0.1932, 0.1932, 0.1932], ["O", "8c", 0.3967, 0.3967, 0.3967], ["O", "24f", 0.0125, 0.3667, 0.7478]], "relaxed_in": "r²SCAN", "starting_structure": "a calculated one from the Materials Project"}, "values": {"static_permittivity": 41.6, "electronic_permittivity": 5.71, "ionic_permittivity": 35.9, "refractive_index": 2.39, "principal_refractive_indices": [2.389, 2.389, 2.389], "birefringence": 0.0, "reflectance_below_the_gap": 0.168, "electronic_polarisability_Å3_per_formula_unit": 77.8, "static_permittivity_tensor": [[41.6, 0, 0], [0, 41.6, 0], [0, 0, 41.6]], "electronic_permittivity_tensor": [[5.71, 0, 0], [0, 5.71, 0], [0, 0, 5.71]], "born_charges_e": [{"site": "Bi", "mean": 4.28, "tensor": [[4.34, -0.09, -0.01], [0.01, 3.44, 0.31], [0.02, 0.66, 5.05]]}, {"site": "Ti", "mean": 3.72}, {"site": "O1", "mean": -2.83, "tensor": [[-2.83, 0.67, 0.87], [0.87, -2.83, 0.67], [0.67, 0.87, -2.83]]}, {"site": "O2", "mean": -2.81, "tensor": [[-2.81, -0.46, -0.3], [-0.3, -2.81, -0.46], [-0.46, -0.3, -2.81]]}, {"site": "O3", "mean": -2.71, "tensor": [[-3.0, -0.93, 0.19], [-0.39, -3.56, 0.14], [0.09, 0.12, -1.56]]}], "infrared_active_frequencies_cm-1": [43, 49, 55, 85, 96, 104, 111, 123, 128, 163, 187, 205, 229, 261, 301, 305, 355, 375, 455, 486, 524, 566, 594, 666], "permittivity_that_each_adds": [5.81, 4.46, 0.05, 0.0, 4.8, 4.67, 0.04, 8.12, 0.27, 0.22, 0.24, 0.11, 2.54, 0.17, 0.27, 2.35, 0.06, 0.0, 0.79, 0.0, 0.5, 0.0, 0.23, 0.14], "other_optical_frequencies_cm-1": [63, 67, 86, 87, 128, 145, 166, 225, 266, 293, 324, 359, 450, 551, 628, 718], "highest_polar_longitudinal_frequency_cm-1": 688}, "measured": ["The measured static permittivity is 47 (quoted by Matusevich, thesis, 2011).", "The measured refractive index is 2.563, for light of 633 nm (quoted by Matusevich, thesis, 2011).", "A static permittivity can change greatly with temperature where a phonon is soft.", "An index that is measured with visible or near-infrared light lies above its long-wavelength limit, and the more so the nearer the light is to the gap.", "Measured: refractive index 2.7 (single crystal).", "Measured: refractive index 2.56.", "Measured: static permittivity 47 (single crystal)."], "ground_state": {"method": "r²SCAN", "program": "dft", "energy_above_hull_meV_per_atom": 0, "magnetic_order": "none"}, "notes_on_the_results": {"notes": ["Of the 35.9 that the ions add to the mean permittivity, 8.12 comes from the vibration at 123 cm⁻¹ (kinetic energy 47% O, 28% Bi and 25% Ti), 5.81 from that at 43 cm⁻¹ (94% Bi) and 4.80 from that at 96 cm⁻¹ (87% Bi and 13% O). The polar vibrations' mean frequency, weighted by what each adds and taken over inverse squares, is 74 cm⁻¹.", "The lowest optical vibration's kinetic energy is 94% Bi, and the highest one's 100% O.", "The remaining notes are on the crystal's structure and ground state.", "The ground state's band edges weren't searched for again with spin–orbit coupling, so its gap with that may be too wide.", "Without spin–orbit coupling, a wide gap in r²SCAN of an oxide of Bi is typically within about 10% of the measured edge of absorption."]}, "run_times": {"this_property": ["r²SCAN DFPT Γ-point phonons, permittivity and Born charges with their ground state (33 atoms, 3×3×3 k-mesh, 4×4×4 k-mesh for the field's response in a reduced basis): 10 min on 16 vCPUs (AMD EPYC)."]}}